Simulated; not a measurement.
{"formula": "NaCu3VS4", "space_group": "P-43m", "property": "band gap", "method": {"name": "HSE06, without phonons or spin–orbit coupling", "program": "dft", "known_error": "In our tests on 44 magnetic insulators of 3d metals, HSE06 missed the measured gap, mostly an edge of absorption, by 0.7 eV on average, and was usually too wide."}, "notes": ["The least direct gap is taken within one spin.", "HSE06 can open a false gap in a magnetic chalcogenide, pnictide or intermetallic compound of V, Cr, Fe, Co or Ni that is really a metal, or make a real gap far too wide: in one of our tests three times the measured one.", "The remaining notes are on the crystal's structure and ground state.", "r²SCAN can give a metal moments that are too large, or that the real one lacks, and can choose the wrong order."], "caution": "The crystal's structure or ground state is in some doubt; see the notes after the results.", "structure": {"cell": {"a": 5.588}, "sites": [["Na", "1a", 0, 0, 0], ["Cu", "3c", 0, 0.5, 0.5], ["V", "1b", 0.5, 0.5, 0.5], ["S", "4e", 0.2715, 0.2715, 0.2715]], "relaxed_in": "r²SCAN", "starting_structure": "a calculated one, made by putting other elements into a structure from the Materials Project or the Crystallography Open Database and relaxing it with the learned potential PET-OMat"}, "values": {"band_gap_eV": 1.05, "gap_type": "indirect", "valence_top_at": "M", "conduction_bottom_at": "X", "least_direct_gap_eV": 1.43, "least_direct_gap_at": "M"}, "ground_state": {"method": "r²SCAN", "program": "dft", "energy_above_hull_meV_per_atom": 52, "band_gap_eV": 0.0, "magnetic_order": "ferromagnetic", "kind_of_order_is_decided_in_this_method": false}, "notes_on_the_results": {"notes": ["Both edges belong to the majority spin.", "The structure was relaxed as a metal's, since r²SCAN leaves it no gap.", "The remaining notes are on the crystal's structure and ground state.", "The magnetic order is undecided, since the lowest states are too close to rank with confidence.", "A distortion to a lower symmetry strains the crystal by up to 1.5%, which is averaged out in the structure that is given."]}, "run_times": {"this_property": ["HSE06 single point with band energies (9 atoms, 5×5×5 k-mesh, bands at 7 k-points, spin-polarised): 2.0 min on 16 vCPUs (Intel Xeon)."]}}